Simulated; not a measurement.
{"formula": "V3Ga4", "space_group": "P4/nmm", "property": "magnetic ground state among collinear orders", "method": {"name": "r²SCAN", "program": "dft", "known_error": "On metals of V to Ni other than oxides and halides in our tests, it told rightly whether a magnet has a net moment or is an antiferromagnet in 82 of 96, made strong magnets' net moments 14% too large on average, and gave moments to 13 of 22 that have no magnetic order. Its competing phases and elements may have used any of our builds. Put on one zero, their energies agreed within 0.13 meV per atom in nine of ten, but about one magnetic run in fifty ended in another state."}, "notes": ["The moments are spins alone, and a site's is that within a sphere whose radius is about 0.4 of its atom's shortest bond.", "A label such as V3 counts that element's sites, in the structure's order.", "Moments that are too large can reverse the polarisation's sign, as they do in iron.", "In our tests r²SCAN made most magnetic metals' net moments too large, a few by over half. A weak moment can be several times too large, and even a large one may not be real.", "r²SCAN's large moments on V made several metals' volumes over 5% too large in our tests."], "caution": "Some of these results are doubtful; see the notes after them.", "values": {"magnetic_order": "ferrimagnetic", "kind_of_order_is_decided_in_this_method": true, "net_moment_μB_per_formula_unit": 0.07, "magnetisation_T": 0.008, "site_moments_μB": {"V3": 2.21, "V4": -2.09, "V5": -1.24, "V1": 0.96, "V2": 1.45}, "spin_polarisation_at_fermi_level_percent": -14, "list_of_orders": [{"order": "spins opposed in all of the V–V pairs at 5.11 Å, half at 5.16 Å and none at 6.34 Å (2.2 μB on only 1/3 of the V)", "energy_meV_per_magnetic_atom": -18.1}, {"order": "spins opposed in none of the V–V pairs at 5.11 Å, all at 5.16 Å and none at 6.34 Å (2.2 μB on only 1/3 of the V)", "energy_meV_per_magnetic_atom": -3.8}, {"order": "parallel spins (2.2 μB on only 1/3 of the V)", "energy_meV_per_magnetic_atom": 0}, {"order": "spins opposed in all of the V–V pairs at 5.11 Å, half at 5.16 Å and half at 6.34 Å (2.1 μB on only 1/3 of the V)", "energy_meV_per_magnetic_atom": 16.8}]}, "structure": {"origin_choice": 2, "cell": {"a": 6.34, "c": 10.361}, "sites": [["V", "2a", 0.75, 0.25, 0], ["V", "2b", 0.75, 0.25, 0.5], ["V", "2c", 0.25, 0.25, 0.1282], ["V", "2c", 0.25, 0.25, 0.6348], ["V", "4f", 0.75, 0.25, 0.2496], ["Ga", "8j", 0.0447, 0.0447, 0.3747], ["Ga", "8j", 0.0471, 0.0471, 0.8752]], "relaxed_in": "r²SCAN", "starting_structure": "a calculated one from the Alexandria database"}, "ground_state": {"method": "r²SCAN", "program": "dft", "energy_above_hull_meV_per_atom": 44}, "notes_on_the_results": {"notes": ["By their coarse meshes of k-points, the list's energies can be several meV off.", "The polarisation is averaged over about 0.1 eV, and is negative since it favours the minority spin.", "The crystal's relaxation began in space group I4/mmm with 7 atoms in the primitive cell, and didn't keep that symmetry.", "Spins are opposed in all of the V1–V5 pairs at 2.59 Å and in all of the V2–V5 pairs at 2.59 Å.", "This is the lowest state found from eight collinear starts. The list's distances and energies, per V, are from rougher runs with fewer k-points, on the structure relaxed from parallel spins. The order that ends lowest has all at 2.56 Å, 1/3 at 5.11 Å, 5/6 at 5.16 Å and none at 6.34 Å opposed. With the two compared states relaxed and with the full k-points, this state lies 47 meV per V below parallel spins. The list leaves out further states, from +22 up.", "This order ends lower than any in the list, after a relaxation that strains the crystal by up to 1.3% and shifts atoms by up to 0.10 Å."]}}